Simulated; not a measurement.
{"formula": "PbZrO4", "space_group": "I4_1/a", "property": "surface energy and band edges", "of": {"face": "(1 0 1)", "termination": "O, with Zr at 0.28 Å, O at 0.59 Å and O at 0.89 Å beneath it as cut"}, "method": {"name": "r²SCAN on a slab", "program": "dft"}, "notes": ["The cut breaks 19.3 Zr–O (2.13 to 2.34 Å) and 6.4 Pb–O (2.66 Å) bonds per nm², for the two new faces together.", "The slab is bare and stoichiometric. A learned potential (PET-OMat) chose its cut and starting positions, from which r²SCAN relaxed it, with its middle held.", "The values leave out spin–orbit coupling.", "The remaining notes are on the crystal's structure and ground state.", "The gap in r²SCAN is typically 20 to 30% too narrow, by our tests."], "caution": "Some of these results are doubtful; see the notes after them.", "values": {"surface_energy_J_per_m2": null, "ionisation_energy_eV": null, "electron_affinity_eV": null}, "structure": {"origin_choice": 2, "cell": {"a": 5.209, "c": 10.763}, "sites": [["Pb", "4a", 0, 0.25, 0.125], ["Zr", "4b", 0, 0.25, 0.625], ["O", "16f", 0.2166, 0.0267, 0.7816]], "relaxed_in": "r²SCAN", "starting_structure": "a calculated one from the Open Quantum Materials Database", "slab": {"atoms": 60, "thickness_A": 23.4, "surface_cell": {"a": 5.21, "b": 6.52, "gamma": 113.5}}}, "ground_state": {"method": "r²SCAN", "program": "dft", "energy_above_hull_meV_per_atom": 47, "magnetic_order": "none"}, "notes_on_the_results": {"notes": ["More than 3.5 Å below the face, neighbouring atoms move 0.5 Å against each other as the slab relaxes, so it may no longer be a piece of this crystal. So its figures are unreliable, and none is given as a value."], "on_the_method": {"known_error": "None applies, since it gives no value."}}, "run_times": {"this_property": ["The learned potential PET-OMat, first guess at the structure, which DFT may not use (12 atoms): 9 s on 4 vCPUs (AMD EPYC).", "The learned potential PET-OMat, screening and relaxations of candidate slabs, 3 runs (at most 128 atoms): from 1.9 min (1 face) to 15 min (13 faces) on 16 vCPUs (AMD EPYC), summing to 21 min.", "r²SCAN relaxation in a fixed cell (24 atoms, 16 k-points, cell with vacuum, 5 steps): 32 s on 4 vCPUs (AMD EPYC).", "r²SCAN single point, 3 runs: from 9 s (12 atoms, 96 k-points) to 22 s (24 atoms, 16 k-points, cell with vacuum) on 4 vCPUs, summing to 41 s.", "r²SCAN relaxation in a fixed cell, 5 runs (cell with vacuum): from 20 s (36 atoms, 12 k-points, 5 steps) to 40 s (60 atoms, 12 k-points, 9 steps) on 16 vCPUs (AMD EPYC), summing to 2.2 min.", "r²SCAN single point, 4 runs: from 12 s (12 atoms, 96 k-points) to 36 s (36 atoms, 16 k-points, cell with vacuum) on 4 vCPUs (AMD EPYC), summing to 84 s.", "r²SCAN single point, 4 runs (cell with vacuum): from 9 s (36 atoms, 16 k-points) to 27 s (60 atoms, 16 k-points) on 16 vCPUs (AMD EPYC), summing to 79 s.", "r²SCAN single point with band energies, 3 runs (cell with vacuum): from 28 s (36 atoms, 16 k-points, bands at 38 k-points) to 50 s (60 atoms, 16 k-points, bands at 29 k-points) on 16 vCPUs (AMD EPYC), summing to 2.1 min.", "r²SCAN single point with band energies, 2 runs (12 atoms, bands at 1 k-point): 6 s (4×4×4 k-mesh) and 7 s (75 k-points) on 4 vCPUs (AMD EPYC).", "HSE06 single point (12 atoms, 75 k-points): 8 s on 16 vCPUs (AMD EPYC).", "HSE06 single point, 2 runs (cell with vacuum): 22 s (24 atoms, 9 k-points) and 45 s (48 atoms, 4 k-points) on 16 vCPUs (AMD EPYC).", "Together these used 7.6 vCPU-hours.", "These runs were for 3 cuts of its faces together."]}}